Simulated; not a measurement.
{"formula": "SrCaCd2Pb2", "space_group": "P3m1", "property": "optical response and colour of a metal", "method": {"name": "r²SCAN", "program": "dft", "known_error": "In our tests on 21 metals, its reflectance near 633 nm missed the measured one by 4 percentage points in the median, but by 19 to 28 in copper, TiN and AuAl₂, and in an earlier test by 38 in VN."}, "notes": ["The spectrum is that of independent particles, without local fields or spin–orbit coupling. The free electrons' damping isn't calculated, but taken as 0.1 eV. The transitions between bands are smeared by 0.1 eV, and their lifetimes, which would smooth peaks and dips, are left out.", "A reflectance is a flat surface's at normal incidence, and the colour is that of its mirror reflection in daylight. They and ε are means over polarisations. The film is free-standing and has that mean ε, and the sunlight is AM1.5G. The sphere is far smaller than the wavelength, and a value for a range is a mean over photon energy."], "caution": "Some of these results are doubtful; see the notes after them.", "values": {"unscreened_plasma_energy_of_free_electrons_eV": null, "polarisation_of_plasmon_and_onset": "none, as they are those of the mean ε", "lowest_plasmon_eV": null, "interband_onset_eV": null, "reflectance_percent": {"450 nm": 65, "550 nm": 68, "633 nm": 65, "650 nm": 63}, "permittivity_at_633_nm": {"ε1": 14, "ε2": 52}, "interband_ε2": {"0.5 eV": 4.7, "0.75 eV": 9.0, "1 eV": 14, "1.25 eV": 20, "1.5 eV": 23, "2 eV": 51, "3 eV": 13, "5 eV": 4.2}, "colour_CIELAB": {"L*": 85, "a*": -1, "b*": 1, "C*": 2}, "sunlight_absorbed_by_an_opaque_piece_percent": 42, "daylight_through_a_10_nm_film_percent": 11, "width_of_hyperbolic_range_eV": 0.0, "absorption_of_a_small_sphere_in_water_um2_per_um3": {"400 to 700 nm": 11, "700 to 1350 nm": 2.1}, "mean_interband_ε2_from_800_to_2500_nm": 15}, "structure": {"cell": {"a": 4.993, "c": 8.104}, "sites": [["Sr", "1a", 0, 0, 0], ["Ca", "1a", 0, 0, 0.4978], ["Cd", "1b", "1/3", "2/3", 0.3088], ["Cd", "1c", "2/3", "1/3", 0.7905], ["Pb", "1b", "1/3", "2/3", 0.6978], ["Pb", "1c", "2/3", "1/3", 0.2107]], "relaxed_in": "r²SCAN", "starting_structure": "a calculated one from the Open Quantum Materials Database"}, "ground_state": {"method": "r²SCAN", "program": "dft", "energy_above_hull_meV_per_atom": 2, "magnetic_order": "none"}, "notes_on_the_results": {"notes": ["In this method it is a semimetal, whose few free carriers depend on how the Fermi level is smeared. Their plasma energy comes out about 1.3 eV (1.4 across c and 0.9 along c), which is too rough to count as a value, and the plasmon gets none either.", "Up to 8 eV, the mean ε₂ of the transitions between bands has a local peak of 51 at 2.0 eV. It is already over 1 at 0.3 eV, the lowest energy that is looked at, so no onset is given.", "At 633 nm, depending on the polarisation, it reflects 62% across c and 71% along c, a contrast of 9 points.", "The absorption of a small sphere of it in water has no strong, clear peak between 0.5 and 5 eV, but rises to 115 μm² per μm³ by 5 eV. The sphere's plasmon needs ε₁ near −3.5 and a small ε₂.", "From 1.96 eV to 2.16 eV, ε₁ is negative for one polarisation and positive for another. But to count as hyperbolic it has to be larger in size than ε₂ in both, and no such range is 0.05 eV wide. Within that stretch it comes nearest at 2.02 eV, where ε is 13 + 46i across c and −15 + 57i along c.", "The remaining notes are on the crystal's structure and ground state.", "Spin–orbit coupling takes the ground state's density of states at the Fermi level from 0.09 to 0.13 per eV per atom."]}, "run_times": {"this_property": ["r²SCAN single point with independent-particle optics (6 atoms, 450 k-points, 102 bands, k·p interpolation between the k-points): 45 s on 4 vCPUs (AMD EPYC)."]}}